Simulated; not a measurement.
{"defect": "interstitial O", "place": "1.0 Å into the amorphous SiO₂ from interface 2, β-Ga₂O₃(-201) over amorphous SiO₂", "stack": "amorphous SiO₂ on β-Ga₂O₃(-201)", "series": ["interstitial O in a stack of amorphous SiO₂ on β-Ga₂O₃(-201), by its depth at interface 2, β-Ga₂O₃(-201) over amorphous SiO₂"], "model": "The clean cell has 249 atoms and is 10.6 × 10.6 Å in the plane. It repeats 14 Å of β-Ga₂O₃ and 13 Å of amorphous SiO₂, with no vacuum. The periodic stack has 14 Å of β-Ga₂O₃(-201), at its own lattice, and 13 Å of amorphous SiO₂, with two abrupt interfaces and no hydrogen. The glass was melted and quenched between the crystal's faces, with springs to keep the crystal whole, on the learned potential NEP89, and then annealed on the learned potential PET-MAD, while a restraint kept the layers from polarising along the normal. This one was chosen from 8 that r²SCAN relaxed, by their energies, gaps, built-in fields and odd coordinations. r²SCAN aged it by keeping whichever of 210 local disturbances lowered it, and relaxed its atoms and its period. In r²SCAN its highest filled orbital is a tail state, mostly on one O atom. It is one model of many possible local structures. In HSE06 the clean stack has filled states on O up to 0.4 eV over the crystal's valence edge, which can take a hole from a defect.", "method": "Plane-wave PAW DFT in our DFT code, with waves that fade out about a cutoff of 510 eV and end at 561, the one k-point (¼, ¼, ¼) and 0.01 eV of Gaussian smearing. The meta-GGA r²SCAN and the screened hybrid HSE06 each relaxed all the atoms, at a fixed lattice. The learned potential PET-MAD, which knows no charge, relaxed 76 starts near this site and proposed 28 forms. Rough neutral single points, and then the relaxed states' orbitals, suggested which charges could be stable with the Fermi level between about -0.4 and 5.8 eV on HSE06's scale below. No charge past ±4 was tried, nor past ±2 in a cell that differs from the clean one only by an O atom or an added H. r²SCAN relaxed the likeliest forms, and some that were built by rule, with the charge +1, 0, −1 or −2. In each charge that it held, it also relaxed any new form among the lowest two that another learned potential found from those forms and 32 or more distortions. That search had two rounds, whose starts and forms are counted together, repeats included. The second had more and other distortions, and handed up to twice as many forms to r²SCAN. HSE06 relaxed the lowest of them and further starts, with the charge +1, 0, −1 or −2. Each charge's lowest state was then solved again, in every functional, with a free spin and a search for lower electronic states. A charge counts only if it stays at the defect. Its periodic images are removed by this study's own solution of Komsa and Pasquarello's model, with a Gaussian charge and a fitted dipole between layers of calculated permittivity, lined up at the far atoms. As a check, HSE06 relaxed each state again in a cell of twice the area, without that search. A layer's band edges are calculated apart, in the same functional on a k-mesh, and lined up by the potential at its inner atoms. They are the bulk material's, and lack a thin layer's confinement, though a monolayer's are those of the lone sheet. A crystal's have r²SCAN's shift from spin–orbit coupling, which nothing else has, and a glass's lie in the tails of its bands. No energy has vibrations or temperature.", "known_errors": "Against 10 measured levels of dangling bonds at Si and SiC under SiO₂, HSE06 was 0.58 eV off on average (28% of the gap). That failed our check, as it did no better between like cases than predicting no change. On Si its +1/0 levels were on average 0.31 eV too low (28%), and its 0/−1 levels 0.13 eV too high (12%). On SiC those of a C adatom over a second-layer C, which may not be the measured centre, were 2.01 eV too high (62%). Against 46 measured levels of main-group defects in bulk crystals, placed in the middle of such stacks' channels, HSE06 gave a value for 43, and was 0.13 eV off on average (7% of the gap). That missed our marks, but beat predicting no change between like cases. Against 24 measured levels of transition metals placed likewise, HSE06 was 0.18 eV off on average (13% of the gap). That passed our check. Against 9 measured levels in insulators, which are less surely assigned, HSE06 gave a value for 7, and was 0.54 eV off on average (8% of the insulator's calculated gap), mostly too low. That missed our marks, but beat predicting no change between like cases. Against 36 measured valence offsets at insulators, HSE06 was 0.73 eV off on average (36% of their size), mostly too low. That missed our marks, but beat predicting no change between like cases. HSE06's isotropic hyperfine couplings were a median of 22% from 9 measured ones. That missed our marks, but beat predicting no change between like cases. This stack's HSE06 barrier for holes from β-Ga₂O₃ into amorphous SiO₂, as a mean over its interfaces, is 0.39 eV (39%) under the median of 3 laboratories' measurements, which span 0.8 eV. A 4×4 k-mesh moved r²SCAN's formation energies of seven defects by up to 0.03 eV (about 1%) in a stack on Si that is 12 Å wide, and a Si vacancy's by 0.18 eV (about 5%) in one of 11 Å. The search for forms had one round unless the method says two, and it can miss a lower one, above all in a glass. After one round, a harder search put some charge over 0.1 eV lower in r²SCAN in 18 of 70 random defects, by 0.55 eV on average (19% of those formation energies) and up to 1.3. After two, a third round did so in 8 of 50 others, by 0.47 eV on average (23% of those formation energies) and up to 1.0. A state with fewer than two unpaired electrons had our DFT code's light search for lower electronic states, and its standard one lowered none of 180 such states. In 139 defects, VASP's r²SCAN levels on the same structures differed by 0.02 eV on average (0.8% of the first layer's HSE06 gap).", "notes": ["The defect may have further levels in its own layer's wider gap, since a charge whose orbital lies in the bands of β-Ga₂O₃ can't be kept on it here."], "conventions": "Edges, levels and orbitals count from each functional's own valence edge of β-Ga₂O₃, where that layer comes nearest to the defect. A formation energy has the Fermi level there, and exchanges atoms with O₂ molecules. Atoms keep their numbers in the clean stack. The near atoms' places count from the defect's centre, with z across the layers. Each is at its periodic image nearest that, so a bond may cross the cell's edge. An IAO charge is an atom's charge in our DFT code's intrinsic atomic orbitals. A distortion includes any shift of whole layers against each other, which so small a cell can exaggerate.", "band_edges_eV": {"HSE06": {"β-Ga₂O₃": {"valence": 0.0, "conduction": 4.19}, "amorphous SiO₂": {"valence": -0.39, "conduction": 7.08}}, "HISS": {"β-Ga₂O₃": {"valence": 0.0, "conduction": 5.35}, "amorphous SiO₂": {"valence": -0.4, "conduction": 8.14}}, "TASK": {"β-Ga₂O₃": {"valence": 0.0, "conduction": 4.22}, "amorphous SiO₂": {"valence": -0.45, "conduction": 8.05}}, "r²SCAN": {"β-Ga₂O₃": {"valence": 0.0, "conduction": 3.02}, "amorphous SiO₂": {"valence": -0.37, "conduction": 6.0}}, "G₀W₀ from HSE06, in the bulk crystal, on HSE06's scale, with no like correction to the defect's levels": {"known_error": "G₀W₀'s edges aren't shown to be better than the hybrids'. It has no vertex terms or vibrations, its gap of Si is 1.41 eV, or 26% over the 1.12 measured at room temperature, and a start from r²SCAN made seven crystals' gaps 6 to 15% narrower.", "β-Ga₂O₃": {"valence": -1.09, "conduction": 4.38}}}, "lowest held charges as the Fermi level rises through the gap of β-Ga₂O₃": {"HSE06": ["0", "−1", "−2"], "HISS": ["0", "−1", "−2"], "TASK": ["0", "−1", "−2"], "r²SCAN": ["0", "−1", "−2"]}, "charge_transition_levels": [{"charges": "0/−1", "eV": {"HSE06": 2.79, "HISS": 3.51, "TASK": 1.73, "r²SCAN": 1.71}, "against β-Ga₂O₃": {"in the gap": ["HSE06", "HISS", "TASK", "r²SCAN"]}, "in_HSE06": {"both_charges_can_be_the_lowest": true, "mass_weighted_distortion_angstrom_root_u": 6.2, "note": "The two charges differ in their bonds, so the distortion and any relaxation energy include that rebonding, which may have a barrier.", "from the edges of β-Ga₂O₃, eV": {"over_valence": 2.79, "under_conduction": 1.41}, "from the edges of amorphous SiO₂, eV": {"over_valence": 3.18, "under_conduction": 4.29}, "at the fixed atoms of charge −1": {"vertical_level_eV": 0.45, "relaxation_energy_eV": 2.34}, "eV in a cell of twice the area": 2.74}}, {"charges": "−1/−2", "eV": {"HSE06": 3.19, "HISS": 3.91, "TASK": 2.27, "r²SCAN": 2.37}, "against β-Ga₂O₃": {"in the gap": ["HSE06", "HISS", "TASK", "r²SCAN"]}, "in_HSE06": {"both_charges_can_be_the_lowest": true, "that without the shift of the whole β-Ga₂O₃ against the rest": 4.2, "note": "The two charges differ in their bonds, so the distortion and any relaxation energy include that rebonding, which may have a barrier.", "from the edges of β-Ga₂O₃, eV": {"over_valence": 3.19, "under_conduction": 1.0}, "from the edges of amorphous SiO₂, eV": {"over_valence": 3.58, "under_conduction": 3.89}, "at the fixed atoms of charge −1": {"vertical_level_eV": 4.82}, "at the fixed atoms of charge −2": {"vertical_level_eV": 1.51, "relaxation_energy_eV": 1.68}, "eV in a cell of twice the area": 3.3}}], "U = E(q+1) + E(q−1) − 2E(q), in eV, by q": {"−1": {"HSE06": 0.4, "HISS": 0.4, "TASK": 0.54, "r²SCAN": 0.66}}, "charge_states": [{"charge": "0", "formation_energy_eV": {"HSE06": 0.96, "HISS": 0.88, "r²SCAN": 0.83}, "in_HSE06": {"net_spin_moment_mu_B": 0, "atoms": [{"atom": "O250", "bonds_angstrom": {"O199": 1.442, "Ga1": 1.871}, "bond_angles_degrees": [97.3], "iao_charge": -0.4}, {"atom": "Ga1", "bonds_angstrom": {"O150": 1.822, "O133": 1.834, "O146": 1.84, "O250": 1.871}, "bond_angles_degrees": [97.7, 100.2, 107.6, 109.2, 111.2, 129.0], "iao_charge": 1.15, "iao_charge_in_the_clean_stack": 1.19}, {"atom": "O199", "bonds_angstrom": {"O250": 1.442, "Si172": 1.733, "Ga5": 2.018}, "bond_angles_degrees": [116.4, 116.9, 118.2], "iao_charge": -0.42, "iao_charge_in_the_clean_stack": -0.81}], "new_bonds_angstrom": {"Ga1–O250": 1.87, "O199–O250": 1.44}, "broken_bonds_angstrom": {"Ga1–O199": 2.5}, "largest_move_of_a_host_atom_angstrom": {"within 5 Å": 0.33, "beyond": 0.11}, "localised_orbitals": [{"eV": 0.15, "spin": "both", "filling": 1.0, "share_on_the_near_atoms": 0.72, "largest_shares": {"O250": 0.34, "O199": 0.17, "O133": 0.08}}], "included_correction_for_periodic_images_eV": 0.0, "near_atoms_angstrom": {"O250": [0.0, 0.0, 0.0], "O199": [0.54, 1.24, 0.51], "Ga1": [-0.08, -0.91, 1.63], "O216": [-0.45, -2.07, -1.41], "Si172": [-0.59, 2.54, 0.71], "Si151": [1.14, -1.87, -1.65], "O242": [-1.65, 2.21, -0.42], "O146": [1.65, -0.59, 2.18], "O133": [-1.18, 0.22, 2.58], "O186": [1.87, -2.21, -0.22], "O229": [1.73, -0.53, -2.34], "Ga5": [2.08, 1.1, 1.8], "O150": [-0.57, -2.63, 1.96], "O134": [1.08, 2.36, 2.65], "O238": [0.43, 3.7, 0.23], "O249": [-2.08, 1.25, -2.85], "Si177": [-2.07, 2.57, -1.93]}}, "change of HSE06's formation energy in a cell of twice the area, eV": -0.03, "higher_forms_without_the_electronic_search": {"r²SCAN": [{"eV_higher": 0.31, "net_spin_moment_mu_B": 0, "new_bonds_angstrom": {"Ga1–O250": 2.12, "Si172–O250": 1.75, "O199–O250": 1.49}, "broken_bonds_angstrom": {"Ga1–O199": 3.0, "Si172–O199": 2.62}}, {"eV_higher": 0.44, "net_spin_moment_mu_B": 0, "new_bonds_angstrom": {"Si172–O250": 1.67, "O199–O250": 1.44}, "broken_bonds_angstrom": {"Si172–O199": 2.77}}, {"eV_higher": 0.69, "net_spin_moment_mu_B": 0, "new_bonds_angstrom": {"Ga1–O250": 2.05, "Si151–O250": 1.93, "O216–O250": 1.54}}]}}, {"charge": "−1", "formation_energy_eV": {"HSE06": 3.75, "HISS": 4.4, "r²SCAN": 2.54}, "in_HSE06": {"net_spin_moment_mu_B": 1, "atoms": [{"atom": "O250", "bonds_angstrom": {"Si151": 1.823, "Ga1": 1.896}, "bond_angles_degrees": [120.7], "iao_charge": -0.48}], "new_bonds_angstrom": {"Ga1–O250": 1.9, "Si151–O250": 1.82}, "largest_move_of_a_host_atom_angstrom": {"within 5 Å": 0.57, "beyond": 0.27}, "hirshfeld_spins": {"O250": 0.72, "O216": 0.16}, "hyperfine_couplings_MHz": [{"atom": "O250", "isotope": "O-17", "isotropic": -51.6, "principal_values": [-302.4, 72.0, 75.5]}, {"atom": "O216", "isotope": "O-17", "isotropic": -51.5, "principal_values": [-114.1, -20.5, -20.0]}, {"atom": "Ga1", "isotope": "Ga-69", "isotropic": -102.6, "principal_values": [-105.4, -103.4, -99.0]}, {"atom": "O199", "isotope": "O-17", "isotropic": -57.1, "principal_values": [-84.4, -43.7, -43.3]}], "localised_orbitals": [{"eV": 4.39, "spin": "down", "filling": 0.0, "share_on_the_near_atoms": 0.97, "largest_shares": {"O250": 0.67, "O216": 0.16}}], "included_correction_for_periodic_images_eV": 0.11, "near_atoms_angstrom": {"O250": [-0.13, -0.69, -0.48], "O199": [0.55, 1.22, 0.64], "Ga1": [-0.03, -0.8, 1.41], "Si151": [0.93, -1.73, -1.53], "Si172": [-0.5, 2.47, 0.68], "O242": [-1.61, 2.17, -0.42], "O133": [-1.16, 0.19, 2.51], "O146": [1.66, -0.59, 2.15], "O186": [1.77, -2.23, -0.17], "O229": [1.62, -0.44, -2.33], "Ga5": [2.05, 1.14, 1.75], "O216": [-0.61, -2.33, -1.76], "O150": [-0.55, -2.56, 1.93], "O249": [-2.14, 1.15, -2.81], "O238": [0.44, 3.7, 0.19], "Si177": [-2.05, 2.5, -1.92], "O134": [1.17, 2.34, 2.81]}}, "change of HSE06's formation energy in a cell of twice the area, eV": -0.07, "higher_forms_without_the_electronic_search": {"r²SCAN": [{"eV_higher": 0.49, "net_spin_moment_mu_B": 1, "new_bonds_angstrom": {"Ga1–O250": 1.86, "Si151–O250": 1.61}, "broken_bonds_angstrom": {"Si151–O216": 2.86}}, {"eV_higher": 2.07, "net_spin_moment_mu_B": 1, "new_bonds_angstrom": {"Si177–O250": 1.66}}]}}, {"charge": "−2", "formation_energy_eV": {"HSE06": 6.94, "HISS": 8.3, "r²SCAN": 4.91}, "in_HSE06": {"net_spin_moment_mu_B": 0, "atoms": [{"atom": "O250", "bonds_angstrom": {"Si151": 1.671, "Ga1": 1.767}, "bond_angles_degrees": [124.4], "iao_charge": -0.88}, {"atom": "Ga1", "bonds_angstrom": {"O250": 1.767, "O146": 1.87, "O133": 1.903, "O150": 1.935}, "bond_angles_degrees": [95.2, 99.6, 103.1, 106.1, 122.7, 124.8], "iao_charge": 1.14, "iao_charge_in_the_clean_stack": 1.19}, {"atom": "O199", "bonds_angstrom": {"Si172": 1.611, "Ga5": 1.832}, "bond_angles_degrees": [128.1], "iao_charge": -0.85, "iao_charge_in_the_clean_stack": -0.81}], "new_bonds_angstrom": {"Ga1–O250": 1.77, "Si151–O250": 1.67}, "broken_bonds_angstrom": {"Ga1–O199": 2.41}, "largest_move_of_a_host_atom_angstrom": {"within 5 Å": 0.96, "beyond": 0.32}, "localised_orbitals": [{"eV": 1.89, "spin": "both", "filling": 1.0, "share_on_the_near_atoms": 0.93, "largest_shares": {"O250": 0.54, "O186": 0.15}}, {"eV": 2.36, "spin": "both", "filling": 1.0, "share_on_the_near_atoms": 0.96, "largest_shares": {"O250": 0.55, "O216": 0.23}}], "included_correction_for_periodic_images_eV": 0.45, "near_atoms_angstrom": {"O250": [-0.22, -0.9, -0.42], "Ga1": [0.02, -0.81, 1.33], "O199": [0.64, 1.4, 0.59], "Si151": [0.77, -1.74, -1.47], "Si172": [-0.5, 2.55, 0.64], "O133": [-1.1, 0.22, 2.48], "O242": [-1.65, 2.14, -0.39], "O146": [1.67, -0.53, 2.17], "O229": [1.49, -0.48, -2.35], "O186": [1.77, -2.21, -0.12], "Ga5": [2.07, 1.18, 1.72], "O150": [-0.54, -2.52, 2.04], "O216": [-0.62, -2.47, -2.14], "O249": [-2.19, 1.06, -2.76], "Si177": [-2.06, 2.43, -1.91], "O238": [0.26, 3.87, 0.09], "O134": [1.22, 2.34, 2.87]}}, "change of HSE06's formation energy in a cell of twice the area, eV": 0.04, "higher_forms_without_the_electronic_search": {"r²SCAN": [{"eV_higher": 2.3, "net_spin_moment_mu_B": 0, "new_bonds_angstrom": {"Ga1–O216": 1.89, "Si151–O250": 1.53}, "broken_bonds_angstrom": {"Si151–O216": 2.7}}]}}], "to_add_to_HSE06's_formation_energies_eV": {"with O from amorphous SiO₂ that is in equilibrium with the element Si": 4.29}, "charges_tried_and_not_held": {"HSE06": {"+1": "the charge or a change of bonds went elsewhere in the stack"}, "r²SCAN": {"+1": "the charge or a change of bonds went elsewhere in the stack"}}, "agreement_of_the_functionals": {"formation_energies_of_one_sign": "3 of 3"}, "run_times": ["r²SCAN relaxation in our DFT code (249 atoms): 51 s on 16 vCPUs (AMD EPYC).", "search of the defect's forms with the learned potential PET-MAD, 2 runs (250 atoms): 279 to 322 s each on 16 vCPUs (AMD EPYC).", "r²SCAN single point with a search for lower states in our DFT code (249 atoms): 101 s on 16 vCPUs (AMD EPYC).", "r²SCAN rough single points on the proposed forms in our DFT code, 8 runs (250 atoms): 34 to 289 s each on 16 vCPUs (AMD EPYC 9755, Intel Xeon 6975P-C, Intel Xeon Platinum 8488C).", "r²SCAN relaxation in our DFT code, 17 runs (249 to 250 atoms): 11 to 31 s each on one H100.", "relaxations with a learned potential, and not DFT, 6 runs (250 atoms): 8 to 11 s each on one shared H100.", "r²SCAN single point with a search for lower states in our DFT code, 3 runs (250 atoms): 12 to 14 s each on one H100.", "HSE06 relaxation in our DFT code (249 atoms): 293 s on 16 vCPUs (AMD EPYC).", "HSE06 single point with a search for lower states in our DFT code (249 atoms): 37 s on one H200.", "HSE06 relaxation in our DFT code, 8 runs (250 to 499 atoms): 16 to 90 s each on one H100.", "HSE06 single point with a search for lower states in our DFT code, 6 runs (250 atoms): 35 to 196 s each on one H100.", "HISS single point with a search for lower states in our DFT code, 4 runs (249 to 250 atoms): 51 to 61 s each on one H100.", "TASK single point with a search for lower states in our DFT code, 3 runs (250 atoms): 12 to 14 s each on one H100.", "TASK single point with a search for lower states in our DFT code (249 atoms): 143 s on 16 vCPUs (AMD EPYC).", "HSE06 relaxation in our DFT code (498 atoms): 26 s on one H200."]}